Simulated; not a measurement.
{"material": "amorphous Ta₅₂Zn₁₉Ti₁₇Ge₁₂ oxide", "nominal_atomic_percent": {"Ge": 3.91, "O": 67.43, "Ta": 16.94, "Ti": 5.54, "Zn": 6.19}, "how_its_cells_were_made": "The learned potential PET-MAD-S 1.6 cooled 6 melts of about 100 atoms (starting temperature 3600 to 4300 K) at 80 to 95 K/ps, with its pressure corrected to DFT's, to 45% of their starting temperature, and then to 300 K in a few ps. VASP, in r²SCAN+rVV10 without spin, then relaxed each glass's atoms and volume at 0 K. Springs kept the hot anions from pairing. So fast a quench leaves more disorder than a real glass has, and the composition may really crystallise or unmix.", "cell": "Number 6 of 6. One cell's values scatter about the glass's.", "atoms_in_the_cell": {"Ge": 4, "O": 69, "Ta": 18, "Ti": 5, "Zn": 6}, "structure": {"method": "A learned potential's quench, last relaxed in r²SCAN+rVV10 by our DFT code.", "cubic_cell_side_angstrom": 10.832, "positions_angstrom": {"Ge": [[8.03, 3.49, 9.28], [1.08, 9.1, 4.99], [9.98, 2.56, 4.97], [5.38, 9.77, 7.92]], "O": [[8.94, 1.83, 0.78], [6.78, 3.48, 7.89], [4.45, 9.18, 3.69], [4.0, 2.12, 9.09], [6.24, 6.11, 2.08], [9.99, 2.72, 3.24], [6.79, 9.74, 2.69], [6.13, 10.71, 5.18], [0.33, 4.08, 5.38], [1.82, 10.24, 8.01], [7.08, 2.01, 9.91], [8.5, 7.66, 3.01], [8.23, 6.87, 10.11], [8.96, 1.03, 5.23], [7.98, 10.23, 8.5], [10.72, 3.91, 0.78], [10.72, 9.68, 6.11], [7.53, 3.88, 2.78], [1.07, 6.05, 2.05], [4.29, 4.12, 7.6], [7.53, 10.54, 0.31], [8.8, 7.55, 7.36], [8.23, 5.99, 5.32], [0.18, 6.07, 10.13], [1.38, 0.94, 10.07], [2.0, 8.14, 9.18], [4.78, 3.63, 2.63], [7.13, 1.42, 3.18], [5.63, 4.65, 10.05], [0.36, 6.07, 7.52], [3.63, 6.71, 7.95], [1.63, 2.4, 7.57], [10.13, 8.11, 1.11], [9.29, 5.42, 2.5], [1.88, 4.21, 9.51], [2.29, 10.36, 4.84], [6.07, 2.72, 5.71], [2.18, 0.78, 2.18], [2.11, 9.33, 0.36], [5.79, 0.62, 7.82], [2.53, 2.93, 3.9], [10.26, 0.09, 8.44], [5.39, 6.99, 9.95], [8.8, 4.92, 8.4], [10.66, 6.73, 4.57], [0.7, 8.73, 3.31], [9.36, 2.36, 9.02], [8.71, 3.45, 5.78], [9.95, 10.3, 0.02], [6.33, 7.38, 4.36], [4.56, 1.33, 3.7], [6.99, 8.06, 0.97], [4.51, 9.39, 9.39], [4.74, 1.51, 1.02], [0.64, 1.69, 5.39], [6.43, 5.97, 7.13], [4.32, 8.14, 1.4], [10.35, 8.51, 8.88], [6.3, 4.77, 4.6], [9.15, 10.29, 2.86], [3.71, 1.8, 6.16], [7.94, 4.41, 0.13], [1.89, 7.71, 5.78], [8.2, 9.21, 5.6], [2.55, 3.47, 1.05], [4.13, 9.74, 6.64], [2.58, 4.91, 5.82], [6.26, 8.42, 7.32], [2.88, 6.3, 10.79]], "Ta": [[6.06, 2.97, 3.73], [9.65, 6.56, 8.91], [5.79, 8.12, 2.64], [9.15, 3.38, 1.69], [5.12, 2.32, 7.4], [0.94, 5.88, 5.79], [3.33, 2.18, 2.23], [1.44, 4.95, 0.51], [8.77, 0.69, 9.82], [7.87, 10.7, 4.33], [6.75, 6.12, 0.2], [4.24, 10.61, 4.84], [3.55, 8.08, 10.49], [5.07, 5.63, 8.36], [8.59, 9.28, 1.38], [10.37, 7.03, 2.67], [2.15, 3.02, 5.67], [0.91, 9.87, 9.61]], "Ti": [[9.3, 9.42, 7.49], [7.29, 4.4, 6.2], [2.16, 2.38, 9.28], [7.64, 5.81, 3.55], [7.32, 7.6, 6.07]], "Zn": [[1.55, 9.9, 2.09], [5.33, 2.7, 10.48], [6.36, 0.64, 1.49], [2.75, 8.56, 7.36], [0.69, 0.62, 6.99], [1.91, 6.08, 8.8]]}}, "density": {"method": "The volume that VASP's r²SCAN+rVV10 gave after the learned potential's quench.", "known_error": "It was 4% from the measured density (root mean square) in 45 oxide glasses and dense films.", "g_per_cm3": 6.9}, "thermal_conductivity": {"method": "Calculated by the harmonic theory of Allen and Feldman, in r²SCAN+rVV10 without spin, by our plane-wave PAW DFT code. That relaxed the cell's atoms again at its volume, to 0.003 eV/Å, and found its force constants by perturbation theory, at 500 eV and Γ. They were interpolated to 4×4×4 wavevectors, with the long-ranged forces of the Born charges. A mode's diffusivity sums its couplings to the others by the heat flux, and we gave that sum's delta function a Gaussian's standard deviation of 1.1 meV, which is four spacings of the lower half of the modes. The modes have Bose–Einstein statistics, and the structure is frozen at every temperature. Anharmonicity, the long free paths of sound waves, any electrons' heat and a film's interfaces are left out.", "known_error": "It usually reads low, and it failed its check on films. For about 55 bulk oxide glasses at room temperature, it gave a median 0.8 of the measured value, and 0.65 to 1.1 for eight in ten. About a quarter of those were measured as diffusivities, which we multiplied by our own heat capacities. For 19 oxide and nitride films the median was 0.8 too, but that range was 0.5 to 1.6, and it predicted the changes between one laboratory's films no better than assuming none. In–Zn and In–Ga–Zn oxides read 0.45 to 0.75, and no oxide of Hf or Zr could be checked. Other temperatures are nearly unchecked, and the cold values can be much lower still, as Si₃N₄'s was at 100 K.", "at_300_k_w_per_m_k": 0.78, "along_x_y_and_z_at_300_k_w_per_m_k": [0.728, 0.813, 0.799], "by_temperature_w_per_m_k": {"100 K": 0.38, "150 K": 0.53, "200 K": 0.641, "250 K": 0.721, "300 K": 0.78, "400 K": 0.856, "500 K": 0.899, "600 K": 0.925}}, "dielectric_response": {"method": "Perturbation theory in r²SCAN+rVV10 by our DFT code, on a shifted 2×2×2 mesh, with the ions' part from the harmonic modes at Γ. One soft mode can dominate that part in a cell.", "known_error": "These weren't themselves checked against measurements. In 356 oxide cells both constants were a median 2% above those of a method in VASP, whose static constant erred by about 25% against measured oxides. That one was 1.6 to 1.8 times too high for five of nine films with much La or Zr, and only 0.4 to 0.6 of the four highest measured constants, those of Nb₂O₅, SrTa₂O₆, LaLuO₃ and a bismuth borate.", "electronic_dielectric_constant": 4.51, "static_dielectric_constant": 19.2, "mean_born_charges_e": {"Ge": 4.3, "O": -2.42, "Ta": 6.24, "Ti": 4.69, "Zn": 2.35}}, "run_times": ["r²SCAN+rVV10 relaxation, perturbation theory with a field and Allen–Feldman sums in our DFT code (102 atoms): 613 s on 16 vCPUs (AMD EPYC)."]}